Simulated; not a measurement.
{"formula": "Ba5Al5Si", "space_group": "P-6m2", "property": "orbital make-up of the electronic states", "method": {"name": "r²SCAN, with Löwdin's projections of the states", "program": "our DFT code", "known_error": "In our tests on 61 crystals, our DFT code and VASP agreed within 0.05 eV on a centre and 1 point on a share nine times in ten, but another choice of orbitals often changes a share by 10 to 60% of itself, and typically moves a centre by 0.1 eV, or by 0.3 for an early metal's d and 0.7 for a metal's p."}, "notes": ["Our DFT code projects the states on free atoms' orbitals, made orthogonal by Löwdin's method, and our own script averages over energy, so counts and shares are approximate.", "A shell's centre is the mean energy of the middle 80% of its filled states, over all its element's atoms, and its marks are the means around their 10% and 90% points. Its count includes its share of the bonds, so a formally empty shell has one too.", "Energies are from the Fermi level, and states are counted down to −17 eV. A shell may have gaps between its marks, so its centre is a mean and needn't be a level. Weight in a distant band can pull a mark far out, and the centre too.", "Densities of states are of both spins, and are converged to about 5%, except beside narrow peaks and in dips. Those at the Fermi level are averaged over about 0.1 eV, so beside a steep edge they take in its tail.", "The rest of the states lies in shells that aren't named, such as most elements' outer s, or in no orbital, as between the atoms. Most metals' empty p shells aren't projected on, so their neighbours' counts and shares take in part of that weight.", "The empty d shell of Ba is projected on for the shares, and not for the counts.", "The d shell of Ba is wide enough to take in part of the neighbours' states, so its weight at the Fermi level can be too high.", "These states are calculated without spin–orbit coupling, which would split Ba 5p."], "structure": {"cell": {"a": 5.987, "c": 11.119}, "sites": [["Ba", "1a", 0, 0, 0], ["Ba", "2h", "1/3", "2/3", 0.3205], ["Ba", "2i", "2/3", "1/3", 0.1975], ["Al", "2g", 0, 0, 0.3231], ["Al", "3k", 0.8226, 0.1774, 0.5], ["Si", "1c", "1/3", "2/3", 0]], "relaxed_in": "r²SCAN", "starting_structure": "a calculated one from the Open Quantum Materials Database"}, "values": {"filled_shells": {"Ba 5p": {"electrons_per_atom": 6.0, "centre_eV": -14.01, "lower_mark_eV": -14.7, "upper_mark_eV": -13.5}, "Al 3p": {"electrons_per_atom": 2.6, "centre_eV": -2.15, "lower_mark_eV": -6.9, "upper_mark_eV": -0.4}, "Si 3p": {"electrons_per_atom": 4.1, "centre_eV": -0.77, "lower_mark_eV": -1.4, "upper_mark_eV": -0.3}}, "states_at_the_fermi_level_per_eV_per_atom": 0.3, "mean_states_per_eV_per_atom_in_ranges_from_the_fermi_level": {"−1.5 to 0 eV": 0.8, "−0.3 to 0 eV": 0.59, "0 to 0.3 eV": 0.25, "0 to 1.5 eV": 0.52}, "shares_at_the_fermi_level_percent": {"Al 3p": 42, "Ba 5d": 38, "Si 3p": 11, "the rest": 9}, "states_at_the_fermi_level_per_eV_per_atom_of_its_element": {"Ba 5d": 0.25, "Al 3p": 0.28, "Si 3p": 0.38}}, "ground_state": {"method": "r²SCAN", "program": "our DFT code", "energy_above_hull_meV_per_atom": 14, "magnetic_order": "none"}, "notes_on_the_results": {"notes": ["Within 1.5 eV of the Fermi level the density of states, per eV and atom and averaged over about 0.1 eV, is highest (1.11) at −1.05 eV. It stays above half of that from −1.43 to −0.12 eV. Within 1.5 eV of the Fermi level it is lowest (0.16) at +0.35 eV."]}, "run_times": {"this_property": ["Our DFT code, r²SCAN single point with density of states, 2 runs (11 atoms, 196 k-points, 1,014-point k-mesh for the density of states): 31 to 33 s each on 16 vCPUs (AMD EPYC).", "Of these, the runs added for the analysis of the shells (methods run: r²SCAN) used 8.8 vCPU-minutes.", "Of these, the runs added for the analysis of the Fermi level (methods run: r²SCAN) used 8.3 vCPU-minutes.", "A calculation may also rest on runs that weren't added for it."]}}